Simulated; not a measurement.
{"formula": "Bi2ZnF8", "space_group": "C2/m", "property": "large polarons", "method": {"name": "r²SCAN, by Fröhlich's model and Feynman's solution of it, from the band masses, the Born charges and the vibrations at Γ", "program": "dft", "known_error": "In our tests on six simple semiconductors and halides, the electrons' coupling lay within 20% of the value that follows from measurements in five (listed by Devreese, arXiv:cond-mat/0004497) and was half of it in CuCl (whose measured phonon we took from memory), and holes, edges of d or f bands and compounds of Pb, Bi or Po weren't tested."}, "notes": ["Spin–orbit coupling is left out. Where an edge is made of the levels of Bi, other than s levels, it can change that carrier's mass severalfold, and the other values change with the mass.", "Masses are in electron masses, at the polar phonons' energy from each band edge, and α is the Fröhlich coupling. The model leaves out short-range forces, which can trap a carrier whatever its α.", "Here k is in the reciprocal vectors of the cell that is given.", "The remaining notes are on the crystal's structure and ground state.", "Without spin–orbit coupling, the gap in r²SCAN of a compound of Pb, Bi or Po can be far wider than the real one, as it is in PbTe and Bi₂Te₃.", "With spin–orbit coupling a gap in r²SCAN is usually too narrow, so it needn't be nearer the real one than the gap without."], "caution": "Some of these results are doubtful; see the notes after them.", "values": {"electron_frohlich_coupling": 6.42, "electron_polaron_binding_meV": null, "electron_polaron_mass_m_e": null, "hole_frohlich_coupling": 6.26, "hole_polaron_binding_meV": null, "hole_polaron_mass_m_e": null, "mean_longitudinal_polar_phonon_meV": 49}, "structure": {"cell": {"a": 9.821, "b": 7.3, "c": 4.714, "beta": 109.96}, "sites": [["Bi", "4i", 0.3223, 0, 0.6485], ["Zn", "2a", 0, 0, 0], ["F", "4i", 0.1286, 0, 0.7573], ["F", "4i", 0.4107, 0, 0.1607], ["F", "8j", 0.1421, 0.1887, 0.2618]], "relaxed_in": "r²SCAN", "starting_structure": "a calculated one from the Alexandria database"}, "ground_state": {"method": "r²SCAN", "program": "dft", "energy_above_hull_meV_per_atom": 25, "magnetic_order": "none"}, "notes_on_the_results": {"notes": ["ε∞ is 2.93 and ε₀ is 18.7, and 1/ε∞ − 1/ε₀, as a mean over directions, is 0.284. The longitudinal polar modes that screen most lie between 35 and 68 meV.", "Electrons, at a point near k = (0.06, 0, −0.46): the conductivity mass is 1.4, and α uses ⟨√m⟩² = 1.8. Summed over the polar modes, α is 6.42, and with a mean phonon of 49 meV the length √(ħ/2mω) is 6.7 Å. The polaron is bound by 355 meV, and its mass is 44. With the band's anisotropy, the coupling is taken to add to the polaron's mass as α = 7.96 would in a round band. By direction and band, the masses run from about 0.68 to 3.8 or more, so one mass stands for them only roughly. The polaron's binding and mass count as no value, since so strongly coupled a carrier may well trap itself and hop, which a large polaron's model doesn't describe.", "Holes, at the zone-boundary point k = (0.5, 0.5, −0.5): the conductivity mass is 1.5, and α uses ⟨√m⟩² = 1.7. Summed over the polar modes, α is 6.26, and with a mean phonon of 49 meV the length √(ħ/2mω) is 6.8 Å. The polaron is bound by 343 meV, and its mass is 25. With the band's anisotropy, the coupling is taken to add to the polaron's mass as α = 7.19 would in a round band. By direction and band, the masses run from about 0.88 to 4.4 or more, so one mass stands for them only roughly. The polaron's binding and mass count as no value, since so strongly coupled a carrier may well trap itself and hop, which a large polaron's model doesn't describe."]}, "run_times": {"this_property": ["r²SCAN DFPT Γ-point phonons, permittivity and Born charges with their ground state (11 atoms, 60 k-points, further k-points of its own for the field's response): 24 s on 16 vCPUs (Intel Xeon).", "r²SCAN single point with band energies, 2 runs (11 atoms, 60 k-points): 9 s (bands at 197 k-points) and 9 s (bands at 189 k-points) on 16 vCPUs (AMD EPYC).", "r²SCAN single point with band energies (11 atoms, 60 k-points, bands at 1 k-point): 8 s on 4 vCPUs (Intel Xeon).", "Together these used 12 vCPU-minutes."]}}